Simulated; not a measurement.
{"formula": "Bi2Se3", "space_group": "R-3m", "property": "sound speeds, the Debye temperature, and rough estimates of the thermal conductivity", "method": {"name": "Christoffel's equation for sound, starting from the crystal as relaxed in BLYP", "program": "dft", "in_general": "The elastic constants, from strained cells in the ground state's own method, give the speeds and the Debye temperature. Cahill's model gives the conductivity of a glass, and Slack's formula a rough one for the crystal, with no scattering calculated and the anharmonicity guessed from Poisson's ratio. In our test on 51 measured crystals, with r²SCAN's elastic constants, Slack's was typically off by a factor of 2.6, either way. The ground state's own program gives the stresses. Our own scripts fit the elastic constants to them, and apply the published formulas."}, "caution": "Some of these results are doubtful; see the notes after them.", "values": {"longitudinal_sound_speed_of_a_polycrystal_in_km/s": null, "shear_sound_speed_of_a_polycrystal_in_km/s": null, "Debye_mean_of_the_sound_speeds_in_km/s": null, "highest_sound_speed_in_any_direction_in_km/s": null, "lowest_sound_speed_in_any_direction_in_km/s": null, "acoustic_impedance_of_a_polycrystal_in_MRayl": null, "Debye_temperature_from_the_elastic_constants_in_K": null, "least_lattice_thermal_conductivity_at_300_K_by_Cahill's_model_in_W/(m_K)": null, "lattice_thermal_conductivity_at_300_K_by_Slack's_formula_in_W/(m_K)": null}, "structure": {"cell": {"a": 4.293, "c": 45.512}, "sites": [["Bi", "6c", 0, 0, 0.3772], ["Se", "3a", 0, 0, 0], ["Se", "6c", 0, 0, 0.2554]], "relaxed_in": "BLYP", "starting_structure": "a measured one from the Crystallography Open Database"}, "notes_on_the_results": {"notes": ["Sound, from the elastic constants by the DFT code's BLYP: there are no speeds to give.", "Elastic constants in GPa (atoms relaxed under strains of about 1%, x along a and y in the plane of a and b): C₁₁ = 41.0, C₁₂ = 9.6, C₁₃ = −0.2, C₃₃ = −0.3, C₄₄ = 0.2, C₁₄ = −0.1.", "No moduli are given, since the strain ε₃ costs too little to tell whether the crystal is mechanically stable."], "on_the_method": {"caveats": ["Its layers, chains or molecules are all but unbound in this functional, so its volume probably depends on where the relaxation stopped."]}}, "run_times": {"this_calculation": ["BLYP relaxation in a fixed cell for the elastic constants, 4 runs (5 atoms, 256 k-points): from 15 s (4 steps) to 43 s (5 steps) on 16 vCPUs (Intel Xeon), summing to 1.9 min.", "BLYP relaxation in a fixed cell for the elastic constants (5 atoms, 256 k-points, 1 step): 6 s on 4 vCPUs (Intel Xeon).", "BLYP single point for the elastic constants (5 atoms, 256 k-points): 5 s on 4 vCPUs (Intel Xeon).", "Together these used 31 vCPU-minutes."]}}